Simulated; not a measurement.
{"formula": "Na3TmSc2Se6", "space_group": "C2/m", "property": "refractive index and optical absorption", "method": {"name": "r²SCAN by independent particles, moved to HSE06's gap, without excitons, local fields, phonons or spin–orbit coupling", "program": "our DFT code", "known_error": "We have no test with 4f electrons held in the core, and in our tests on 54 other crystals with direct gaps over 1.2 eV, it missed the refractive index measured below the gap by 3% on average."}, "notes": ["The 4f electrons of Tm are held in the core, so every transition from or to them is missing, and the real crystal can absorb light below these onsets.", "The onsets share the error of HSE06's gap. In our tests on six semiconductors with 4f electrons in the core, HSE06's gap was narrower than the measured one, mostly an edge of absorption, by 0.35 eV on average and by up to 0.6.", "Coordinates of k are in the reciprocal axes of the conventional cell.", "The remaining notes are on the crystal's structure and ground state.", "Tm is calculated as trivalent, with its 4f electrons held in the core, so their moment and levels are left out. Its PAW file is pslibrary's, regenerated with an added f projector that was set by agreement with VASP.", "Tm's empty 4f level may really lie below the conduction band, and narrow the gap.", "The gap in r²SCAN is typically 20 to 30% too narrow, by our tests."], "caution": "Some of these results are doubtful; see the notes after them.", "structure": {"cell": {"a": 6.886, "b": 11.929, "c": 7.264, "beta": 108.44}, "sites": [["Na", "2a", 0, 0, 0], ["Na", "4g", 0, 0.3349, 0], ["Tm", "2d", 0, 0.5, 0.5], ["Sc", "4h", 0, 0.1669, 0.5], ["Se", "4i", 0.2324, 0, 0.7224], ["Se", "8j", 0.2451, 0.3291, 0.7222]], "relaxed_in": "r²SCAN", "starting_structure": "a calculated one from the Alexandria database"}, "values": {"refractive_index_at_long_wavelengths": 2.43, "electronic_permittivity": 5.89, "refractive_index_at_589_nm": 2.62, "refractive_index_at_589_nm_by_polarisation": {"perpendicular to the ab plane": 2.45, "along b": 2.71, "along a": 2.71}, "birefringence_at_long_wavelengths": 0.173, "birefringence_at_589_nm": 0.257, "abbe_number": null, "onset_of_direct_absorption_at_1_per_μm_eV": 3.11, "onset_above_band_gap_eV": 0.75, "onset_of_direct_absorption_at_10_per_μm_eV": 3.22, "direct_absorption_at_589_nm_per_μm": 0, "efficiency_of_an_ideal_solar_cell_0.5_μm_thick_by_direct_absorption_percent": 2.5}, "ground_state": {"method": "r²SCAN", "program": "our DFT code", "energy_above_hull_meV_per_atom": 3, "magnetic_order_without_4f_moments": "none"}, "notes_on_the_results": {"notes": ["Every transition is moved up by 0.60 eV, which makes the least direct gap 2.99 eV, as in HSE06. The band gap in HSE06 is 2.36 eV, and without phonons nothing is absorbed between the two.", "The transition across r²SCAN's least direct gap, at a point near k = (0.01, 0.76, 0), is forbidden or nearly so: its Kane energy 2|p|²/m is under 0.01 eV. The first transition at that point whose mean Kane energy is 1 eV or more lies 0.88 eV higher.", "Some polarisation reaches 1 per μm at 3.10 eV, and at 3.25 eV all of them do, a spread of 0.14 eV. The first polarisation lies along a and the last perpendicular to the ab plane, 88° apart.", "Up to 10 eV, the mean ε₂, smoothed by 0.1 eV, has peaks of 9.7 at 3.7 eV, 7.9 at 5.4 eV and 6.3 at 7.9 eV.", "The mean index rises by 0.1907 from 656 to 486 nm, for an Abbe number of 8.5, which doesn't count, since with phonons the crystal would absorb some of that light across its indirect gap.", "Sunlight (AM1.5G) offers 8.1 mA/cm² above the band gap of 2.36 eV, of which a film 500 nm thick on a mirror, with no reflection at its front, absorbs 1.4 by direct transitions. With only the radiative loss of a perfect absorber with that gap, a film's efficiency would be 2.5%. With so indirect a gap a real film also absorbs with a phonon's help, as silicon does, and could be far more efficient."]}, "run_times": {"this_property": ["Our DFT code, HSE06 single point with band energies (12 atoms, 36 k-points, bands at 4 k-points): 96 s on 16 vCPUs (Intel Xeon).", "Our DFT code, r²SCAN single point with independent-particle optics (12 atoms, 4×4×4 k-mesh, 146 bands, k·p interpolation between the k-points): 1.8 min on 4 vCPUs (Intel Xeon).", "Our DFT code, r²SCAN single point with independent-particle optics (12 atoms, 4×4×4 k-mesh, 1 k-point for the optics, 36 empty bands): 32 s on 4 vCPUs (Intel Xeon).", "Together these used 35 vCPU-minutes."]}}